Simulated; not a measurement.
{"fragment": "AlI3", "formula": "AlI3", "covered_by": "(EtCp)*, 5 in the cell, or 3.0 a nm²", "abbreviations": {"EtCp": "ethylcyclopentadienyl, C7H9"}, "face": "NiAl(110)", "about": "Part of a network of reactions for the thermal atomic layer deposition of NiAl on itself. The slab was cut from the crystal at rev-vdW-DF2's lattice (a = 2.881 Å), and is 6.2 Å thick, with its lowest 50% of atoms held and Al and Ni outermost. In rev-vdW-DF2 it had the lowest surface energy of 8 endings of 5 low-index faces that aren't polar, each in its smallest cell, at chemical potentials midway between those of the film's equilibria with its two neighbouring solids. In rev-vdW-DF2's tests of this slab with Cl, CO and an adatom, a finer k-mesh than the energies' moved an energy of adsorption by up to 0.02 eV (1.2%), a wider cell (where the site was the same) by 0.01 eV (1.1%), and more held layers by 0.04 eV (2.9%), where the percentages are of those energies' mean size.", "method": "Plane-wave PAW DFT in our DFT code. rev-vdW-DF2 made the structures and vibrations, from starts that learned potentials proposed, and r²SCAN+rVV10, optB88-vdW and RPBE are single points on those structures. optB88-vdW is close kin to rev-vdW-DF2, so their agreement shows little. RPBE has no dispersion, so it binds large fragments too weakly, to the slab and to each other. A star marks what is adsorbed. Energies are electronic, with no zero-point energy unless they say so. PET-MAD ran with D3 dispersion. The slab is Al56Ni56, with its lowest 56 atoms held, in a cell of 1.64 nm² by 27.5 Å, with a dipole correction. Its k-mesh is 2×2 shifted for structures and 3×3 for energies, which are extrapolated from a Gaussian smearing of 0.2 eV. Each energy had a search for lower electronic states. rev-vdW-DF2's also tested for a magnet, and the other methods have spin only where it found one. In a bond or a structure the slab's atoms are marked (s) and the layer's (l), and z is from the slab's highest atom under the layer alone. Atoms count as bonded within 1.22 times the sum of their covalent radii plus 0.1 Å, and hollows of different stacking aren't told apart. Wavenumbers are with the slab held still, so by the reduced mass the stretch of a bond to one of its atoms is too low, by up to about half where that atom is much the lighter. The layer is held still too, so the stretch of a heavy atom's bond to one of its light atoms can be several times too low. The layer's copies are spectators, and whatever the equation names is added to them. Every structure has that same count, which stay whole on the slab but are arranged anew, and its energy is taken against the layer alone, as its own search arranged it, which needn't be the lowest way. What is added can squeeze the spectators into the rest of a small cell, which can cost more than on a wide face at this coverage. Only a metal atom that is added, bare or in a complex, may bond to spectators, and not if one of its ligands is their like. Any other bond to one counts as another species, and so as another step. Whether such a layer would form, or last at a process's temperature, isn't tested here.", "the_layer_alone_in_rev-vdW-DF2": {"copies_by_their_bonds": {"C to 1 Al; C to 1 Al and 1 Ni; C to 1 Ni (×3)": 1, "C to 1 Al; C to 1 Ni": 1, "C to 1 Al": 1, "C to 1 Al; C to 1 Al and 1 Ni (×2); C to 1 Ni (×2)": 1, "C to 1 Al (×2); C to 1 Ni": 1}}, "known_errors": ["Against 9 binding energies of H, O and small molecules on Ru, Rh and Ir, derived from measurements, the mean absolute error was 0.33 eV (29% of the mean size) in rev-vdW-DF2, 0.49 (43%) in r²SCAN+rVV10, 0.33 (29%) in optB88-vdW and 0.29 (25%) in RPBE. In rev-vdW-DF2, all of them were too strong. RPBE's error is mostly that of NH₃ and two alkanes, which it binds too weakly or not at all. In rev-vdW-DF2, 7 differences between them of over 0.2 eV (0.61 on average) were 25% off, and 100% had the right sign. So rev-vdW-DF2 missed our pass mark (0.2 eV and 25%, with differences under 50% off and 85% right in sign). Trends between faces are barely tested. No measured case had a halogen, a precursor or a large ligand, or was on Mo or a compound.", "In all 26 whole reactions that were checked against tabulated enthalpies (of metal halides, carbonyls and RuO₄), all four methods put the way from the gaseous precursor to the film too far uphill, by a mean 1.6 to 1.9 eV a molecule (47% to 57% of the mean size). Their spread doesn't show this error, and how it's shared among the steps is unknown.", "That check is of clean faces. Among spectators only two values were checked, water's binding among O on Ru and CO's barrier to burning among O on Rh (with 0.44 of a layer, against the measured 0.5), and the mean absolute error was 0.18 eV (20% of the mean size) in rev-vdW-DF2, 0.33 (37%) in r²SCAN+rVV10, 0.18 (21%) in optB88-vdW and 0.27 (30%) in RPBE. These are too few for a pass.", "A lower arrangement may exist. A fragment that is no step's reactant has seldom had such a start.", "Of 161 random states and tops on covered faces, a search twice as long from another seed found one lower by over 0.1 eV for 29 (18%), by 1.12 eV at most, and only a higher one for 25. It found one for 1 of the 2 that had none.", "In 14 random cases with no spin in the narrower cells, VASP's r²SCAN+rVV10 gave the saddles' heights over their two ends within 0.008 eV of this program's on average (1.0% of their mean size), and 0.04 eV at worst."], "search": "The learned potential PET-MAD relaxed 56 starts, and then 96 changes to the lowest. The starts brought the free molecule down onto the layer or into a hole in it, or took its poses from the clean face, so a lower form may lie behind a barrier. Some were set aside, as a spectator rose out of contact with the slab (16 starts); two spectators came within bonding distance (3 starts); it broke up (3 starts); a spectator broke up (2 starts). Another learned potential relaxed the lowest again. DFT relaxed 4 of the proposed structures.", "reaction": "AlI3(g) → AlI3*", "its_energy_eV": {"covered": {"rev-vdW-DF2": -1.66, "r²SCAN+rVV10": -1.69, "optB88-vdW": -1.93, "RPBE": -0.86, "range": "1.07 eV, 70% of their mean size (0.27 eV without RPBE)", "signs": "agree"}, "clean": {"rev-vdW-DF2": -2.06, "r²SCAN+rVV10": -2.22, "optB88-vdW": -2.06, "RPBE": -0.83}}, "rise_from_the_clean_face_eV": {"rev-vdW-DF2": 0.4, "r²SCAN+rVV10": 0.53, "optB88-vdW": 0.13, "RPBE": -0.03, "range": "0.56 eV, 206% of their mean size (0.40 eV without RPBE)", "signs": "too near zero to tell"}, "in_rev-vdW-DF2": {"bonded": "it lies clear of the slab; Al to a spectator's C", "bonded_on_the_clean_face": "Al to 2 Al and 1 Ni; I to 1 Al (×2); I to 1 Ni", "bonds_to_the_slab_Å": "none, and the nearest contact is 5.00 Å", "own_bonds_Å": {"Al1–I2": 2.54, "Al1–I3": 2.57, "Al1–I4": 2.58}, "bader_charge_e": -0.03, "bader_charges_e": {"Al1": 2.12, "I2": -0.71, "I3": -0.72, "I4": -0.71}, "work_function_eV": {"the_layer_alone": 3.74, "with_it": 5.05}, "wavenumbers_cm-1": "17 24 30 42 48 53 75 77 125 310 325 362", "to_the_nearest_spectators_Å": ["Al1–C(l) 2.10", "I4–H(l) 2.93", "I4–H(l) 3.05"], "structure_Å": "Al1 0.00 0.00 5.02; I2 -1.87 -1.14 6.30; I3 2.33 -0.19 6.08; I4 -0.47 2.51 4.64; C(l) 0.17 -0.80 3.09; H(l) -2.49 2.07 2.57; H(l) 0.25 4.84 2.81"}, "notes": ["Some of the clean face's values are from a cell of another width.", "AlI3* is bound differently on the clean face (Al to 2 Al and 1 Ni; I to 1 Al (×2); I to 1 Ni), so the two faces' values are of unlike states."], "doubts": ["Some of these results are doubtful; see the notes after them."], "notes_on_the_results": {"doubts": ["In rev-vdW-DF2 1 of 4 starts of AlI3* didn't stay as they were. The lowest of those became AlI2* + I*, 1.07 eV above the given state, which may be short-lived.", "On PET-MAD 12 of 56 starts of AlI3* broke up, so it may split where it reaches the slab, as most of those starts put it in a ready hole in the layer. Its state is only the lowest that stayed whole.", "On PET-MAD 35 of 112 starts of AlI3* on the clean face broke up, so it may split as it lands. Its state is only the lowest that stayed whole."]}, "run_times": ["a search for a fragment's layers with the learned potential PET-MAD (256 atoms): 5,318 s on 16 vCPUs (AMD EPYC).", "anneals by molecular dynamics, and relaxations with a learned potential, and not DFT (192 atoms): 163 s on one shared H100.", "relaxations with a learned potential, and not DFT, 2 runs (192 to 196 atoms): 2 to 3 s each on one shared H100.", "rev-vdW-DF2 relaxation of a slab in our DFT code, 8 runs (192 to 196 atoms): 376 to 1,232 s each on 16 vCPUs (AMD EPYC, Intel Xeon).", "rev-vdW-DF2 single point on a slab in our DFT code, with a search for lower electronic states, 6 runs (192 to 196 atoms): 50 to 1,197 s each on 16 vCPUs (AMD EPYC, Intel Xeon).", "a search for a fragment's poses with the learned potential PET-MAD (116 atoms): 779 s on 16 vCPUs (AMD EPYC).", "a search for a fragment's poses among spectators with the learned potential PET-MAD (196 atoms): 3,913 s on 16 vCPUs (Intel Xeon).", "r²SCAN+rVV10 single point on a slab in our DFT code, with a search for lower electronic states, 4 runs (192 to 196 atoms): 283 to 693 s each on 16 vCPUs (AMD EPYC, Intel Xeon).", "optB88-vdW single point on a slab in our DFT code, with a search for lower electronic states, 4 runs (192 to 196 atoms): 103 to 140 s each on 16 vCPUs (AMD EPYC).", "RPBE single point on a slab in our DFT code, with a search for lower electronic states, 4 runs (192 to 196 atoms): 78 to 171 s each on 16 vCPUs (AMD EPYC, Intel Xeon).", "rev-vdW-DF2 force constants of an adsorbate by finite differences in our DFT code (196 atoms): 761 s on 16 vCPUs (AMD EPYC).", "rev-vdW-DF2 relaxation with a molecule's height held in our DFT code, with the learned potential PET-MAD choosing the steps (196 atoms): 681 s on 16 vCPUs (Intel Xeon)."]}